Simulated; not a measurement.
{"formula": "Li2(NH3)8Te2", "space_group": "P-1", "property": "band gap", "method": {"name": "HSE06, without phonons or spin–orbit coupling, but for the values that name the coupling", "program": "dft", "known_error": ""}, "notes": ["HSE06's band edges were sought on its k-mesh, at points where the ground state's bands lie at or near their edges, and where its own levels pointed to a narrower gap. So a place that symmetry doesn't fix is usually taken from those bands, and is only rough.", "The change that spin–orbit coupling makes to the gap is from HSE06 made self-consistent with it.", "Coordinates of k are in the reciprocal axes of the conventional cell."], "values": {"band_gap_eV": 2.39, "gap_type": "indirect", "valence_top_at": "zone-boundary point k = (0.5, 0, 0.5)", "conduction_bottom_at": "near k = (−0.13, 0.11, 0.32)", "least_direct_gap_eV": 2.49, "least_direct_gap_at": "near k = (−0.11, 0.11, 0.36)", "band_gap_with_spin_orbit_eV": 2.2, "least_direct_gap_with_spin_orbit_eV": 2.27}, "structure": {"cell": {"a": 6.648, "b": 7.193, "c": 8.372, "alpha": 77.09, "beta": 66.33, "gamma": 86.26}, "sites": [["Li", "2i", 0.2021, 0.419, 0.2074], ["N", "2i", 0.0469, 0.6879, 0.5522], ["N", "2i", 0.092, 0.6607, 0.0799], ["N", "2i", 0.2631, 0.1674, 0.1141], ["N", "2i", 0.4713, 0.4829, 0.2519], ["H", "2i", 0.0284, 0.7274, 0.1847], ["H", "2i", -0.0392, 0.6382, 0.0525], ["H", "2i", 0.0355, 0.2285, 0.5166], ["H", "2i", 0.1146, 0.0959, 0.1716], ["H", "2i", 0.1434, 0.6033, 0.4708], ["H", "2i", 0.1516, 0.7781, 0.5623], ["H", "2i", 0.1874, 0.7622, -0.027], ["H", "2i", 0.3359, 0.1439, 0.9878], ["H", "2i", 0.356, 0.0969, 0.1801], ["H", "2i", 0.3941, 0.5303, 0.8589], ["H", "2i", 0.4972, 0.6059, 0.2836], ["H", "2i", 0.4767, 0.3738, 0.3521], ["Te", "2i", 0.3546, 0.0573, 0.6528]], "relaxed_in": "r²SCAN+rVV10", "starting_structure": "a measured one from the Crystallography Open Database"}, "ground_state": {"method": "r²SCAN+rVV10", "program": "dft", "energy_above_hull_meV_per_atom": 0, "band_gap_eV": 1.78, "band_gap_with_spin_orbit_eV": 1.6, "magnetic_order": "none"}, "run_times": {"this_property": ["HSE06 single point with band energies, 2 runs (36 atoms): 13 s (12 k-points, bands at 5 k-points) and 14 s (36 k-points, bands at 8 k-points) on 16 vCPUs (AMD EPYC).", "HSE06+SOC single point with band energies (36 atoms, 12 k-points, bands at 5 k-points): 93 s on 16 vCPUs (AMD EPYC).", "Together these used 32 vCPU-minutes."]}}